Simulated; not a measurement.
{"formula": "Cu2CdGeTeSe3", "space_group": "Cm", "property": "point defect", "of": {"defect": "Te vacancy"}, "method": {"name": "HSE06 supercell at one k-point, with the atoms held where r²SCAN+rVV10 left them after a search in PBEsol, and corrected for its size", "program": "VASP 6.6.1, with our DFT code for the band gap and the permittivities, and pydefect 0.10.1 for the correction", "known_error": "Seven anion vacancies' levels were 0.5 eV from measured ones on average."}, "notes": ["The remaining notes are on the crystal's structure and ground state.", "The ground state's two gaps alone don't show whether spin–orbit coupling has inverted the bands.", "r²SCAN+rVV10 puts Cu's and Ag's filled d levels too high, so such a compound's gap is typically 0.6 to 1.1 eV too narrow, and can close."], "caution": "Some of these results are doubtful; see the notes after them.", "structure": {"cell": {"a": 8.29, "b": 8.259, "c": 6.937, "beta": 125.91}, "sites": [["Cu", "4b", 0, 0.2365, 0], ["Cd", "2a", 0.4921, 0, 0.4749], ["Ge", "2a", 0.978, 0, 0.4824], ["Te", "2a", 0.3632, 0, 0.7678], ["Se", "2a", 0.8868, 0, 0.7536], ["Se", "4b", 0.3545, 0.2704, 0.2157]], "relaxed_in": "r²SCAN+rVV10", "starting_structure": "a calculated one from the Open Quantum Materials Database"}, "values": {"host_band_gap_eV": 0.8, "stable_charges": [0], "further_charges_may_be_stable": true, "transition_levels": []}, "ground_state": {"method": "r²SCAN+rVV10", "program": "our DFT code", "energy_above_hull_meV_per_atom": 17, "magnetic_order": "none"}, "notes_on_the_results": {"notes": ["Charges from +2 to 0 were calculated, in a supercell of 48 atoms whose images lie 10.8 Å apart. There, at one mean-value k-point, away from Γ, VASP relaxed six defect structures with PBEsol, and then, with r²SCAN+rVV10, the best at each charge that the defect held. A relaxation stops, often at its first step in the second functional, once it is predicted to gain under 4 meV more in the first or 8 meV in the second, and that gain is counted. One that runs out of steps may have up to 50 meV left. The size correction (after Kumagai and Oba) uses a static permittivity of 12.7 to 13.5 by axis, from our DFT code's perturbation theory with r²SCAN. That functional gives this crystal a direct gap of only 0.16 eV, so the permittivity is a rough one, from a coarse k-mesh that avoids the points of high symmetry.", "VASP then ran HSE06 on one of the defect's structures and on the perfect cell, with the atoms held. Those are the states that were stable in r²SCAN or might become so, and the hybrid hasn't tested any other charge. The valence-band top is the perfect cell's highest level, moved by r²SCAN's step from its k-point to the true top, and the gap of 0.8 eV is HSE06's by our DFT code. These values leave out spin–orbit coupling, which narrows the ground state's gap by 0.07 eV.", "The defect is neutral at every Fermi level, with no level found in the gap. No positive state was found to be stable in the gap. No negative state was found to be stable in the gap.", "Counting from the valence-band top, the study from r²SCAN+rVV10's energies, in the same gap, has no level in the gap.", "At a charge of 0, its 2 nearest Cu (at first 2.54 Å away) move about 0.45 Å outwards, its nearest Ge (at first 2.59 Å away) moves about 0.55 Å inwards, and its nearest Cd (at first 2.80 Å away) moves about 0.3 Å outwards.", "No run was made at a negative charge, since the search stops where PBEsol shows no level of the defect's own for more electrons, so such a state isn't ruled out."]}, "run_times": {"this_property": ["Our DFT code, r²SCAN single point, 2 runs (8 atoms): 12 s (60 k-points) and 26 s (200 k-points) on 4 vCPUs (AMD EPYC).", "Our DFT code, r²SCAN single point with band energies (8 atoms, 128 k-points, bands at 172 k-points): 19 s on 16 vCPUs (AMD EPYC).", "Our DFT code, r²SCAN single point with band energies (8 atoms, 128 k-points, bands at 15 k-points): 20 s on 4 vCPUs (AMD EPYC).", "Our DFT code, HSE06 single point with band energies, 2 runs (8 atoms, 75 k-points): 2.6 min (bands at 5 k-points) and 2.8 min (bands at 3 k-points) on 16 vCPUs (AMD EPYC).", "Our DFT code, HSE06 single point (8 atoms, 75 k-points): 73 s on 16 vCPUs (AMD EPYC).", "Our DFT code, r²SCAN single point with band energies (8 atoms, 100 k-points, bands at 4 k-points): 16 s on 4 vCPUs (AMD EPYC).", "Our DFT code, r²SCAN DFPT permittivity and Born charges with their ground state (8 atoms, 45 k-points): 3.2 min on 16 vCPUs (AMD EPYC).", "Our DFT code, r²SCAN DFPT Γ-point phonons with their ground state (8 atoms, 45 k-points): 16 min on 16 vCPUs (AMD EPYC).", "pydefect, finite-size charge corrections, 3 runs: 2 to 3 s each on 4 vCPUs (AMD EPYC), summing to 8 s.", "Its runs, timed or not, include those on the perfect crystal, and the semilocal search for the defect's structures."]}}